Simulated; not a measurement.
{"formula": "(NH4)2Mg3(SO4)3(OH)2·2H2O", "space_group": "Cmc2_1", "property": "electric field gradients and quadrupole couplings", "method": {"name": "r²SCAN+rVV10", "program": "dft", "known_error": "In our tests on 74 crystals, 83 quadrupole couplings of various elements lay typically 10% from the measured ones, and within 25% four times in five, though small ones can be far off."}, "notes": ["The gradients are for atoms at rest. Vzz is the tensor's principal value of largest size. A coupling is the size of eQVzz/h, for the isotope's tabulated quadrupole moment Q (Stone, IAEA, INDC(NDS)-0833, 2021). A site's number counts its element's sites in the structure's order.", "Our tests had no ²H, and no ¹⁴N in a molecule. Where water or a CH₃, NH₃ or NH₄ group turns, a measured coupling is an average, and can be far smaller.", "The remaining notes are on the crystal's structure and ground state.", "The gap in r²SCAN+rVV10 is typically 20 to 30% too narrow, by our tests."], "caution": "Some of these results are doubtful; see the notes after them.", "values": {"sites": {"N": {"Vzz_1e21_V_per_m2": -0.57, "asymmetry": 0.91, "Vzz_axis": "at 53° to the line to its nearest atom, an H", "isotope": "14N", "quadrupole_coupling_size_MHz": 0.28, "highest_NQR_line_MHz": 0.274}, "H1": {"Vzz_1e21_V_per_m2": 4.07, "asymmetry": 0.03, "isotope": "2H", "quadrupole_coupling_size_MHz": 0.281, "highest_NQR_line_MHz": 0.213}, "H2": {"Vzz_1e21_V_per_m2": 4.41, "asymmetry": 0.03, "isotope": "2H", "quadrupole_coupling_size_MHz": 0.305, "highest_NQR_line_MHz": 0.231}, "H3": {"Vzz_1e21_V_per_m2": 3.67, "asymmetry": 0.11, "isotope": "2H", "quadrupole_coupling_size_MHz": 0.254, "highest_NQR_line_MHz": 0.198}, "H4": {"Vzz_1e21_V_per_m2": 3.31, "asymmetry": 0.13, "isotope": "2H", "quadrupole_coupling_size_MHz": 0.229, "highest_NQR_line_MHz": 0.179}, "H5": {"Vzz_1e21_V_per_m2": 2.72, "asymmetry": 0.01, "isotope": "2H", "quadrupole_coupling_size_MHz": 0.188, "highest_NQR_line_MHz": 0.141}, "H6": {"Vzz_1e21_V_per_m2": 2.9, "asymmetry": 0.02, "isotope": "2H", "quadrupole_coupling_size_MHz": 0.201, "highest_NQR_line_MHz": 0.151}, "H7": {"Vzz_1e21_V_per_m2": 3.14, "asymmetry": 0.01, "isotope": "2H", "quadrupole_coupling_size_MHz": 0.217, "highest_NQR_line_MHz": 0.163}, "H8": {"Vzz_1e21_V_per_m2": 3.07, "asymmetry": 0.02, "isotope": "2H", "quadrupole_coupling_size_MHz": 0.212, "highest_NQR_line_MHz": 0.16}, "Mg1": {"Vzz_1e21_V_per_m2": 0.32, "asymmetry": 0.96, "isotope": "25Mg", "quadrupole_coupling_size_MHz": 1.53, "highest_NQR_line_MHz": 0.408}, "Mg2": {"Vzz_1e21_V_per_m2": 0.67, "asymmetry": 0.21, "isotope": "25Mg", "quadrupole_coupling_size_MHz": 3.22, "highest_NQR_line_MHz": 0.959}, "S1": {"Vzz_1e21_V_per_m2": -0.59, "asymmetry": 0.82, "isotope": "33S", "quadrupole_coupling_size_MHz": 0.982, "highest_NQR_line_MHz": 0.544}, "S2": {"Vzz_1e21_V_per_m2": -0.87, "asymmetry": 0.65, "isotope": "33S", "quadrupole_coupling_size_MHz": 1.45, "highest_NQR_line_MHz": 0.776}, "O1": {"Vzz_1e21_V_per_m2": 13.4, "asymmetry": 0.07, "isotope": "17O", "quadrupole_coupling_size_MHz": 8.27, "highest_NQR_line_MHz": 2.48}, "O2": {"Vzz_1e21_V_per_m2": 13.0, "asymmetry": 0.22, "isotope": "17O", "quadrupole_coupling_size_MHz": 8.07, "highest_NQR_line_MHz": 2.4}, "O3": {"Vzz_1e21_V_per_m2": 12.5, "asymmetry": 0.14, "isotope": "17O", "quadrupole_coupling_size_MHz": 7.76, "highest_NQR_line_MHz": 2.32}, "O4": {"Vzz_1e21_V_per_m2": 12.8, "asymmetry": 0.08, "isotope": "17O", "quadrupole_coupling_size_MHz": 7.93, "highest_NQR_line_MHz": 2.38}, "O5": {"Vzz_1e21_V_per_m2": 13.2, "asymmetry": 0.11, "isotope": "17O", "quadrupole_coupling_size_MHz": 8.18, "highest_NQR_line_MHz": 2.45}, "O6": {"Vzz_1e21_V_per_m2": 13.4, "asymmetry": 0.12, "isotope": "17O", "quadrupole_coupling_size_MHz": 8.3, "highest_NQR_line_MHz": 2.48}, "O7": {"Vzz_1e21_V_per_m2": -13.1, "asymmetry": 0.82, "isotope": "17O", "quadrupole_coupling_size_MHz": 8.12, "highest_NQR_line_MHz": 2.21}, "O8": {"Vzz_1e21_V_per_m2": 13.6, "asymmetry": 0.02, "isotope": "17O", "quadrupole_coupling_size_MHz": 8.44, "highest_NQR_line_MHz": 2.53}, "O9": {"Vzz_1e21_V_per_m2": 13.7, "asymmetry": 0.1, "isotope": "17O", "quadrupole_coupling_size_MHz": 8.5, "highest_NQR_line_MHz": 2.54}, "O10": {"Vzz_1e21_V_per_m2": 13.3, "asymmetry": 0.11, "isotope": "17O", "quadrupole_coupling_size_MHz": 8.2, "highest_NQR_line_MHz": 2.46}}}, "structure": {"cell": {"a": 17.955, "b": 7.447, "c": 9.773}, "sites": [["N", "8b", 0.1943, 0.0357, 0.0023], ["H", "4a", 0, 0.1958, 0.5068], ["H", "4a", 0, 0.473, 0.7565], ["H", "8b", 0.084, 0.1664, 0.7125], ["H", "8b", 0.1631, 0.2575, 0.7113], ["H", "8b", 0.1571, 0.0532, 0.5458], ["H", "8b", 0.219, 0.0207, 0.4177], ["H", "8b", 0.1677, 0.1528, 0.9777], ["H", "8b", 0.2354, 0.059, 0.0731], ["Mg", "4a", 0, 0.1984, 0.26], ["Mg", "8b", 0.085, 0.4602, 0.5432], ["S", "4a", 0, 0.1879, 0.939], ["S", "8b", 0.1725, 0.2994, 0.2694], ["O", "4a", 0, 0.0772, 0.8125], ["O", "4a", 0, 0.0707, 0.0606], ["O", "4a", 0, 0.3074, 0.4555], ["O", "4a", 0, 0.4531, 0.1753], ["O", "8b", 0.0672, 0.3026, 0.9363], ["O", "8b", 0.1136, 0.1605, 0.2592], ["O", "8b", 0.1189, 0.2325, 0.6549], ["O", "8b", 0.1605, 0.4091, 0.3931], ["O", "8b", 0.1711, 0.413, 0.1447], ["O", "8b", 0.2455, 0.209, 0.279]], "relaxed_in": "r²SCAN+rVV10", "starting_structure": "a measured one from the Crystallography Open Database"}, "ground_state": {"method": "r²SCAN+rVV10", "program": "dft", "energy_above_hull_meV_per_atom": 0, "magnetic_order": "none"}, "notes_on_the_results": {"notes": ["By Löwdin's projections, N's p orbital along the axis of Vzz holds 1.42 electrons, and the two across it 1.40 each on average. These counts move charge from anions to cations, so they compare only between sites with like neighbours, and to about 0.03 electron. In our tests an imbalance of under 0.2 electron followed the gradient poorly.", "Where the asymmetry is near 1, Vzz's sign and axis say little."]}, "run_times": {"this_property": ["r²SCAN+rVV10 single point with electric field gradients (76 atoms, 72 k-points): 30 s on 16 vCPUs (AMD EPYC).", "r²SCAN+rVV10 single point (76 atoms, 72 k-points): 50 s on 16 vCPUs (AMD EPYC).", "Together these used 21 vCPU-minutes."]}}